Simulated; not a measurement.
{"formula": "CaMg3SiN4", "space_group": "I4_1/a", "property": "pair of antisites", "of": {"defect": "Mg and Si on each other's sites", "charge": 0}, "method": {"name": "r²SCAN supercell, relaxed in a fixed cell", "program": "dft", "known_error": "It wasn't checked against measurement; in our tests larger cells changed it by up to 0.52 eV, and may change it by more where the two atoms aren't neighbours or leave their sites."}, "notes": ["Two nearby atoms of unlike elements, from among Ca, Mg and Si, were exchanged in a supercell of 72 atoms that repeats every 10.5 Å, and all atoms were relaxed in the fixed cell.", "Only the neutral defect was calculated, though in a crystal with a gap a charged one may cost less.", "An element's sites are numbered in the order in which the structure lists them.", "The remaining notes are on the crystal's structure and ground state.", "The gap in r²SCAN is typically 20 to 30% too narrow, by our tests."], "structure": {"origin_choice": 2, "cell": {"a": 11.376, "c": 13.413}, "sites": [["Ca", "16f", 0.2255, 0.0148, 0.4037], ["Mg", "16f", 0.0067, 0.3841, 0.3221], ["Mg", "16f", 0.0155, 0.0886, 0.0605], ["Mg", "16f", 0.0294, 0.094, 0.5612], ["Si", "16f", 0.0399, 0.0693, 0.8032], ["N", "16f", 0.0398, 0.3992, 0.9137], ["N", "16f", 0.0539, 0.4289, 0.699], ["N", "16f", 0.0877, 0.4226, 0.1843], ["N", "16f", 0.0992, 0.42, 0.4537]], "relaxed_in": "r²SCAN", "starting_structure": "a measured one from the Crystallography Open Database"}, "values": {"energy_to_exchange_two_nearby_atoms_eV": 1.31}, "ground_state": {"method": "r²SCAN", "program": "dft", "energy_above_hull_meV_per_atom": 0, "magnetic_order": "none"}, "notes_on_the_results": {"notes": ["The cheapest pair is Mg2–Si (2.64 Å), whose exchange takes 1.31 eV.", "The mean distance to the atoms that were nearest to each site goes from 2.07 to 1.76 Å with Si on Mg2's site (4 N) and from 1.76 to 2.07 Å with Mg on Si's site (4 N, which end at 2.00 to 2.15 Å). The distances that shorten by 0.4 Å or more, to under 3.6 Å, are 1 N–Si from 2.20 to 1.77 Å, 2 Ca–Mg from 3.85 to 3.37 Å, 1 Ca–N from 3.75 to 2.72 Å, 1 Ca–N from 3.18 to 2.77 Å, 1 Ca–Si from 3.81 to 3.23 Å, 1 Mg–N from 3.55 to 2.96 Å and 5 more, which may include new bonds. In all, 2 N move by 0.7 Å.", "The crystal's gap in r²SCAN is 3.09 eV, and the swap leaves no level deep in it, and no free electrons or holes.", "One Ca lies 5.4 Å away, about as far as the supercell reaches, yet its bond to one N, which is 4.9 Å from the defect, goes from 2.58 to 2.73 Å. So the distortion may be that of the defect and its copies together, and a lone one's may differ. A learned potential (PET-OMat) gave DFT its first guesses, and found no other low minimum by pushing the atoms around this pair, leaving aside any in which it goes back. Also relaxed: Mg1–Si (2.72 Å), 0.20 eV higher; Ca–Mg3 (3.19 Å), 0.60 eV higher; Ca–Mg3 (3.20 Å), 0.66 eV higher; Mg3–Si (3.21 Å), 0.66 eV higher; Ca–Mg1 (3.36 Å), 0.71 eV higher; Ca–Mg3 (3.06 Å), 0.71 eV higher; Ca–Mg1 (3.08 Å), 0.76 eV higher; Mg3–Si (3.26 Å), 0.76 eV higher; Mg3–Si (3.13 Å), 0.76 eV higher; Ca–Mg2 (3.44 Å), 0.86 eV higher; Ca–Mg2 (3.08 Å), 0.98 eV higher. Further pairs were relaxed only with that potential, which puts Mg1–Si (2.80 Å), Ca–Si (3.14 Å), Ca–Si (3.22 Å) and Ca–Si (3.29 Å) higher, though it can misrank them."]}, "run_times": {"this_property": ["The learned potential PET-OMat, relaxations of a supercell with an antisite pair (72 atoms, 16 defect positions): 1.8 min on 16 vCPUs (AMD EPYC).", "r²SCAN relaxation in a fixed cell, 13 runs (72 atoms, 2×2×2 k-mesh): from 18 s to 37 s (both of those: 5 steps) on 16 vCPUs, summing to 5.7 min.", "r²SCAN single point, 26 runs (72 atoms): from 9 s (16 k-points) to 56 s (2×2×2 k-mesh, spin-polarised) on 16 vCPUs, summing to 15 min.", "r²SCAN single point (72 atoms, 2×2×2 k-mesh): 20 s on 4 vCPUs (Intel Xeon).", "Together these used 6.1 vCPU-hours.", "Its runs, timed or not, include those on the perfect crystal."]}}